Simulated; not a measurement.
{"formula": "ZnGeAsP", "space_group": "I2_12_12_1", "property": "surface energy and band edges", "of": {"face": "(0 1 1)", "termination": "half a plane of As, with Zn at 0.58 Å beneath it as cut"}, "method": {"name": "r²SCAN on a slab, with HSE06 for the band edges that are marked so", "program": "dft", "known_error": "In our tests on ten faces, ionisation energies were on average 0.4 eV off in HSE06 and 0.8 in r²SCAN, and up to 1.1 and 1.7 too low (MgO), and seven faces' affinities 0.3 and 0.4 eV off on average, and up to 0.9 and 1.2; the surface energy is untested."}, "notes": ["The band edges are the crystal's own, and leave out the face's states in the gap.", "The cut leaves half of one plane on each side, and a face that ends in a whole plane can have very different values.", "The cut breaks 5.9 Zn–P (2.37 Å), 2.9 Ge–As (2.42 Å) and 2.9 Zn–As (2.44 Å) bonds per nm², for the two new faces together.", "The slab is bare and stoichiometric. A learned potential (PET-OMat) chose its cut and starting positions, from which r²SCAN relaxed it, with its middle held. A reconstruction may have been missed.", "The remaining notes are on the crystal's structure and ground state.", "The gap in r²SCAN is typically 20 to 30% too narrow, by our tests."], "caution": "Some of these results are doubtful; see the notes after them.", "structure": {"cell": {"a": 5.534, "b": 5.574, "c": 10.975}, "sites": [["Zn", "4c", 0, 0.25, 0.1166], ["Ge", "4c", 0, 0.25, 0.6223], ["As", "4a", 0.7533, 0, 0.25], ["P", "4b", 0.25, 0.992, 0]], "relaxed_in": "r²SCAN", "starting_structure": "a calculated one from the Materials Project", "slab": {"atoms": 80, "thickness_A": 24.9, "surface_cell": {"a": 5.53, "b": 12.31, "gamma": 90.0}}}, "values": {"surface_energy_J_per_m2": 0.91, "ionisation_energy_eV": 4.7, "electron_affinity_eV": 3.52, "ionisation_energy_hse06_eV": 4.88, "electron_affinity_hse06_eV": 3.23, "gap_at_face_eV": 0.78, "empty_surface_states_below_conduction_bottom_eV": 0.41, "tensile_surface_stress_averaged_over_directions_N_per_m": 2.5, "outer_atoms_move_out_from_slab_middle_A": {"As": -0.23}}, "ground_state": {"method": "r²SCAN", "program": "dft", "energy_above_hull_meV_per_atom": 7, "magnetic_order": "none"}, "notes_on_the_results": {"notes": ["Relaxing forms new As–P bonds of 2.49 Å.", "It moves Zn atoms by up to 1.2 Å, so the values are of a face that has rearranged, and may no longer end as it was cut.", "Another cut of this face gives 1.0 J/m², as the mean of its two sides.", "Another cut of this face gives 0.89 J/m², as the mean of its two sides.", "Another cut of this face gives 0.97 J/m², as the mean of its two sides."]}, "run_times": {"this_property": ["The learned potential PET-OMat, first guess at the structure, which DFT may not use (8 atoms): 12 s on 4 vCPUs (Intel Xeon).", "The learned potential PET-OMat, screening and relaxations of candidate slabs, 3 runs (at most 128 atoms): from 45 s (1 face) to 2.6 min (14 faces) on 16 vCPUs (Intel Xeon), summing to 4.5 min.", "r²SCAN single point, 32 runs: from 18 s (16 atoms, 105 k-points) to 6.8 min (80 atoms, 54 k-points, cell with vacuum) on 16 vCPUs (AMD EPYC), summing to 51 min.", "r²SCAN single point, 8 runs: from 10 s (8 atoms, 63 k-points) to 55 s (16 atoms, 126 k-points) on 4 vCPUs (AMD EPYC), summing to 3.2 min.", "r²SCAN relaxation in a fixed cell, 14 runs (cell with vacuum): from 23 s (24 atoms, 9 k-points, 5 steps) to 7.5 min (80 atoms, 24 k-points, 6 steps) on 16 vCPUs (AMD EPYC), summing to 27 min.", "r²SCAN single point with band energies, 4 runs (cell with vacuum): from 87 s (40 atoms, 25 k-points, bands at 20 k-points) to 4.6 min (80 atoms, 15 k-points, bands at 17 k-points) on 16 vCPUs (AMD EPYC), summing to 11 min.", "r²SCAN single point with band energies, 2 runs (8 atoms, bands at 1 k-point): 8 s (48 k-points) and 12 s (5×5×5 k-mesh) on 4 vCPUs (AMD EPYC).", "HSE06 single point with band energies (8 atoms, 5×5×5 k-mesh, bands at 4 k-points): 42 s on 16 vCPUs (AMD EPYC).", "HSE06 single point, 6 runs (cell with vacuum): from 9.5 min (24 atoms, 9 k-points) to 3.4 h (48 atoms, 6 k-points) on 16 vCPUs (AMD EPYC), summing to 5.4 h.", "Together these used 112 vCPU-hours.", "These runs were for 7 cuts of its faces together."]}}